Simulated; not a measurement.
{"formula": "AgPdO(PO4)", "space_group": "P-1", "property": "effective masses", "method": {"name": "r²SCAN without spin–orbit coupling or phonons, as the bare bands' conductivity masses, averaged over each edge's carriers at 300 K", "program": "The DFT code and BoltzTraP2 26.3.1"}, "notes": ["A carrier's mass is the harmonic mean over directions.", "The distance to the next band is the least at one k-point, among the states within 0.1 eV of the edge.", "The moments are held in their order, which a real crystal may have lost at 300 K. Another order, even of nearly the same energy, can halve or double a heavy mass.", "The remaining notes are on the crystal's structure and ground state.", "r²SCAN can choose the wrong magnetic order, or give one to a crystal that really has none."], "caution": "Some of these results are doubtful; see the notes after them.", "values": {"electron_mass_mₑ": 7.6, "electron_masses_by_direction_mₑ": {"at 12° from [1−1−1]": 4.4, "at 26° from the normal to the bc plane": 7.9, "at 16° from b": 24}, "electron_density_of_states_mass_mₑ": 5.9, "effective_density_of_conduction_states_at_300_K_per_cm3": 3.6e+20, "distance_to_the_next_conduction_band_of_its_spin_eV": 0.19, "hole_mass_mₑ": 6.1, "hole_masses_by_direction_mₑ": {"at 19° from a": 4.4, "at 19° from the normal to the ab plane": 5.8, "at 14° from b": 11}, "hole_density_of_states_mass_mₑ": 7.4, "effective_density_of_valence_states_at_300_K_per_cm3": 5e+20, "distance_to_the_next_valence_band_of_its_spin_eV": 0.01}, "structure": {"cell": {"a": 5.337, "b": 5.7, "c": 7.068, "alpha": 105.01, "beta": 105.74, "gamma": 103.17}, "sites": [["Ag", "2i", 0.3351, 0.6615, 0.2672], ["Pd", "1a", 0, 0, 0], ["Pd", "1b", 0, 0, 0.5], ["P", "2i", 0.3239, 0.6989, 0.7619], ["O", "2i", 0.1035, 0.6916, 0.871], ["O", "2i", 0.1202, 0.9361, 0.2655], ["O", "2i", 0.2633, 0.4266, 0.6145], ["O", "2i", 0.3219, 0.8918, 0.6453], ["O", "2i", 0.3878, 0.2295, 0.0675]], "relaxed_in": "r²SCAN", "starting_structure": "a calculated one from the Alexandria database"}, "ground_state": {"method": "r²SCAN", "program": "dft", "energy_above_hull_meV_per_atom": 44, "magnetic_order": "antiferromagnetic"}, "notes_on_the_results": {"notes": ["The gap of these bands, 0.26 eV, is well under HSE06's, 0.64, but HSE06 can overstate the gaps of such compounds, so either may be the nearer.", "The real crystal may be a metal, without these band edges.", "The magnetic cell is twice as large as the crystal's primitive cell. That folds the bands, so the next band can be the same one, brought from another wavevector.", "The remaining notes are on the crystal's structure and ground state.", "The crystal's relaxation began in space group C2/c with 16 atoms in the primitive cell, and didn't keep that symmetry.", "Without a U, the gap in r²SCAN of a compound with moments on an open d shell can be several times too narrow."], "on_the_method": {"known_error": "We have no test on magnets or on bands as narrow as its electrons' and holes', whose masses depend strongly on the functional, and whose real carriers often hop as small polarons."}}, "run_times": {"this_property": ["r²SCAN single point with band energies, 6 runs (32 atoms, 384 k-points, spin-polarised): from 1.9 min (bands at 35 k-points) to 4.1 min (bands at 320 k-points) on 16 vCPUs (AMD EPYC), summing to 18 min.", "BoltzTraP2, band interpolation and Boltzmann transport (32 atoms, 18 bands, 362 irreducible k-points): 13 s on 4 vCPUs (AMD EPYC).", "Together these used 4.7 vCPU-hours."]}}